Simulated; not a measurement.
{"title": "A matched pair for the selective deposition of Ru: Ru(tmm)(CO)₃, with aniline as the inhibitor, on Ru(0001) and on dried SiO₂", "precursor": "Ru(tmm)(CO)₃ [tricarbonyl(trimethylenemethane)ruthenium]", "inhibitor": "aniline", "co-reactant": "H₂ [hydrogen]", "series": ["Selective deposition: Ru(tmm)(CO)₃ [tricarbonyl(trimethylenemethane)ruthenium], after aniline, on two surfaces. The first is bare Ru(0001), and the second is each member in turn"], "method": "Plane-wave PAW DFT, on periodic slabs. Learned potentials quenched any glass and proposed the poses and paths, and r²SCAN+rVV10 refined the lowest, so it gives the structures, bond lengths and charges. The other functionals' energies are single points on those structures, with hybrids only where the slab has a gap. A lower pose or path may exist, and only a few sorts of first reaction were searched. On a layer those were up to three sorts at what is left of the surface, and one attack on the inhibitor.", "known_errors": "Such calculations failed our test of whether they predict a measured selectivity. A kinetic rule, which we fixed beforehand, turned their energies into a call of growth on one surface, on the other, or with no selectivity. It was right for 22 of 50 published cases (44%), where always saying “no selectivity” is right for 25. Of the 25 selective cases it got 6 and had 3 backwards, and it called 9 of the other 25 selective. Where all the functionals agreed it was right for 19 of 38. On 24 further cases it got 11, as does that same guess. This tests the slabs, the energies and that rule together, and says nothing of any one energy's accuracy. The simpler comparisons of rates that are given here weren't tested themselves, and neither they nor the methods' agreement should be read as a forecast of whether or where a film grows. Each surface is one small, ideal patch, which is taken to stay as it is. A rate is that of the most reactive site that was found, however scarce, so a face with few such sites can seem as reactive as one with many. Steps, grain boundaries, dirt, later reactions, the precursor's decomposition in the gas and the growth of nuclei are left out, so a ratio of first steps' rates isn't a film's selectivity. This method's transition states missed our check against measurements: r²SCAN+rVV10 put 18 of 19, mostly of small molecules on silicon and metals, lower against the gas than experiments do, and was off by 0.38 eV on average (76% of their mean size, or 3.7 decades in a rate at 250 °C), and rev-vdW-DF2 by 0.30 eV (59%). A second check judged r²SCAN+rVV10's mean errors by pass marks that we fixed beforehand. Its measurements are mostly of small molecules, and its desorptions mostly of weakly bound ones, near 200 K. The 55 free-energy barriers to desorption from metals were 22% off, mostly too high, which passes, but is no better than guessing one value for all (rev-vdW-DF2 was 30% off, mostly too low, and misses). Without Au and Ag r²SCAN+rVV10's error is 32%, which would miss. The 31 on bare oxides and graphite were 18% off, which passes (rev-vdW-DF2 was 29% off, and misses). The 20 prefactors of desorption were 1.5 decades off, mostly too high, which only just passes, but is no better than guessing one value for all. The 16 free-energy barriers to a first reaction on metals were 26% off, mostly too low, which misses (rev-vdW-DF2 was 26% off, mostly too low, and misses). The 14 free-energy barriers to a layer's decomposition on metals were 51% off, mostly too high, which misses, and is no better than guessing one value for all (rev-vdW-DF2 was 50% off, and misses). The worst was four times too high, in a perfect layer that left its fragments no free site, and 3 more layers gave no value. The 10 chances that a precursor reacts at a collision were 4.2 decades off, too high in 8, which misses, and is no better than guessing one value for all (rev-vdW-DF2 was 4.0 decades off, too high in 8, and misses). About half of those references are our estimates from the dose that saturates a face, whereas the calculation is for its best site. The 12 chances that H₂ or CH₄ reacts at a collision with a metal were 1.6 decades off, too high in 12, which passes (rev-vdW-DF2 was 1.0 decades off, too high in 10, and passes). The 43 full layers' densities were 27% off, which misses. On metals the outcome was right for 42 of 43 molecules that react on heating, and 18 of 27 that leave whole, which misses. Another 5 of its slowest cases hadn't ended. No rate was checked for a precursor of Mo, Ru or Hf, on a native oxide, or for any precursor on a layer. The dried SiO₂ slab isn't in its lowest form. The values here count from the slab as it was prepared, unless they say otherwise. ", "definitions": "Energies are electronic ones, in eV, with no zero-point term. A binding energy, a top and a reaction energy count from the surface and the molecule apart, and are negative where they lie lower. A reaction's top is its highest saddle, or what stands in for one, and its products may lie higher still. Its barrier is that top above the whole molecule's bound state, as it's given. No barrier was searched between that state and the gas or a path's start, so the desorption barrier is taken as the binding's size. A reaction's values are those of the site where its path was followed, and its product may lie lower at another. A table of the fastest reaction's rates takes each method's own fastest at each temperature. But on a layer each reaction's way in from the gas was followed too, and gives the top where it's the harder step. A layer's loss counts from the intact layer, with any co-reactant apart. It's that of one of the better-held molecules, so a weaker one may go sooner, and the last ones later. A method that has no value for it is given r²SCAN+rVV10's in the fates. Those and the uptakes are a freshly dosed layer's, before any co-reactant. A star marks what is bound to the surface, and ·H a molecule or ligand that has taken up a hydrogen.", "rates": {"about": "Rates are by transition-state theory, from each named method's energies on r²SCAN+rVV10's structures, with a value for each temperature. The spread is the range of the methods' logarithms. rev-vdW-DF2 and optB88-vdW are close kin, so their agreement shows little. Gases are ideal, with their translation, rigid rotation, symmetry number and spin. Calculated vibrations are r²SCAN+rVV10's harmonic ones, of the whole molecule and of the surface's light atoms that it engages. A small imaginary one counts as real, and any under 50 cm⁻¹ is raised to that. Estimated vibrations come from a rule of ours, which turns a gas's rigid motions into soft vibrations and is fitted to calculated ones, so their prefactors are only typical ones. On 919 calculated states, most of them outside that fit, it misses the free energy's thermal part by 12% on average (about 13-fold in a rate at 280 °C), and by far more with bulky ligands, so it's shifted to match a like calculated state where there is one. For a bulky precursor that is bonded or reacting on an insulator's layer, that shift instead comes from fits of ours to how tightly its structure is held, made on about 4,000 calculated states. With each face left out in turn, they miss those states' thermal part by 5% on average (about threefold in a rate at 250 °C). They're less sure in the most crowded states, and at a top that is no saddle. On a conductor's layer the same fits are used, and are less sure, since they were made on insulators. They're corrected there by half of their mean miss on the clean face, for that precursor or else for others. Every site is taken to cover 0.2 nm², to match the calculated one, to ignore its neighbours and to trap each molecule that strikes it while it's empty. Desorption follows from that by detailed balance. “At once” marks a constant over kT/h, about 10¹³ s⁻¹, where this theory fails and no spread is given. A reaction's rate is how fast an unreacted site is converted for good, if that were its only reaction. A product can fall back until its by-product leaves, or until a further step uses it up, which is assumed to take a second. Only the time that a site spends unreacted is counted, so a rate can exceed that step's. A layer's group that leaves as a molecule counts as lost only once it's in the gas. An H atom that splits off an arriving molecule on a metal is assumed not to return. The rate includes the wait for a molecule, so it can't exceed the collisions, and methods that all reach that limit may still differ on the barrier. Tunnelling, other conformers and a weakly bound molecule's free gliding are left out, so the spread isn't the whole error. These are single steps on an ideal face, and not rates of growth.", "celsius": [150, 250, 350], "pressures_Pa": {"precursor": 10, "inhibitor": 100, "co-reactant": 100}}, "surfaces": {"Ru(0001)": {"is": "bare Ru(0001)", "work_function_eV": {"r²SCAN+rVV10": 5.15}}, "dried SiO₂": {"is": "dried amorphous SiO₂, with strained, exposed Si and 1.4 free OH per nm²", "note": "This is one patch of 1.5 nm² of one glass, whose sites differ from each other and from other patches'. It has strained small rings, and hollows about 5 Å deep. Its two silanols are a vicinal pair, with no hydrogen bond. One top Si is strongly flattened, and may be unusually reactive.", "slab's_band_edges_from_the_vacuum_eV": {"r²SCAN+rVV10": {"highest_filled": -8.0, "lowest_empty": -2.2}, "HSE06-D3(BJ)": {"highest_filled": -8.93, "lowest_empty": -2.02}}}}, "precursor_on_the_clean_surfaces": {"Ru(0001)": {"cell": "1.01 nm², 64 atoms before the gas, 3×3 k-points and 540 eV", "doubts": ["Some of these results are doubtful; see the notes after them."], "whole_molecule": {"held_by": "10 bonds between its C and the face's Ru, 3 bonds between its Ru and the face's Ru and 1 bond between its O and the face's Ru", "shortest_distances_Å": {"its C to the face's Ru": 2.0, "its Ru to the face's Ru": 2.66, "its O to the face's Ru": 2.19}, "its_most_stretched_bond": "Ru–C, by 61%", "bader_charge_of_the_bound_molecule_e": -1.39, "binding_energy_eV": {"r²SCAN+rVV10": -4.17, "rev-vdW-DF2": -3.54, "optB88-vdW": -3.2, "spread": "0.97 eV (23%)"}, "vibrations": "calculated", "desorption": {"log10_prefactor_per_second_at_250_C": 18.9, "log10_rate_constant_per_second": {"r²SCAN+rVV10": [-32.3, -22.5, -15.8], "rev-vdW-DF2": [-24.7, -16.3, -10.7], "optB88-vdW": [-20.7, -13.1, -8.0], "spread": [11.6, 9.4, 7.8]}}}, "fastest_reaction_by_r²SCAN+rVV10_at_250_C": {"equation": "Ru(tmm)(CO)₃ → C₇H₅O₃Ru* + H*, by C–H scission", "doubts": ["Its top is the highest structure on the lowest way through all that DFT's search calculated, and may be no true saddle.", "Some of these results are doubtful; see the notes after them."], "sort": "scission of one of its C–H bonds", "lengths_at_its_top_Å": {"C–H, parting": 1.57}, "bader_charge_of_the_gas's_atoms_at_its_end_e": -1.74, "barrier_eV": {"r²SCAN+rVV10": 0.26, "rev-vdW-DF2": 0.26, "optB88-vdW": 0.31, "spread": "0.05 eV (19%)"}, "top_eV": {"r²SCAN+rVV10": -3.91, "rev-vdW-DF2": -3.27, "optB88-vdW": -2.89, "spread": "1.02 eV (26%)"}, "reaction_energy_eV": {"r²SCAN+rVV10": -4.55, "rev-vdW-DF2": -3.88, "optB88-vdW": -3.49, "spread": "1.06 eV (23%)"}, "vibrations": "calculated", "log10_prefactor_per_second_at_250_C": 13.1, "notes_on_the_results": {"doubts": ["An approximate top stands in for its transition state, so its rate is rough."]}}, "log10_rate_of_the_fastest_reaction_per_site_per_second": {"r²SCAN+rVV10": [4.2, 4.2, 4.1], "rev-vdW-DF2": [4.2, 4.2, 4.1], "optB88-vdW": [4.2, 4.2, 4.1], "spread": [0.0, 0.0, 0.0]}, "other_reactions": [{"equation": "Ru(tmm)(CO)₃ → Ru(tmm)(CO)₂* + CO*", "doubts": ["Some of these results are doubtful; see the notes after them."], "r²SCAN+rVV10": {"top_eV": -3.94, "reaction_energy_eV": -4.26}, "notes_on_the_results": {"doubts": ["At 250 °C its product mostly falls back.", "Its top has no imaginary vibration among the atoms that were moved, so it's very flat, or needs more of the face to move.", "Its reaction energy is that of a lower form of the product, to which no way was calculated."]}}], "notes_on_the_results": {"doubts": ["The bound molecule has a bond far longer than in the gas (Ru–C, by 61%), so it's only loosely called whole. Its binding, and the barriers that count from it, are those of a molecule that has already opened or partly come apart."]}}, "dried SiO₂": {"cell": "1.45 nm², 95 atoms before the gas, 1×1 k-points and 540 eV", "whole_molecule": {"held_by": "no bond or hydrogen bond, going by distances", "shortest_distances_Å": {"its O to the face's H": 2.33}, "bader_charge_of_the_bound_molecule_e": -0.01, "binding_energy_eV": {"r²SCAN+rVV10": -0.71, "rev-vdW-DF2": -0.55, "optB88-vdW": -0.89, "HSE06-D3(BJ)": -0.77, "ωB97M-V": -0.75, "spread": "0.34 eV (48%)"}, "vibrations": "calculated", "desorption": {"log10_prefactor_per_second_at_250_C": 17.6, "log10_rate_constant_per_second": {"r²SCAN+rVV10": [10.5, 11.9, 12.8], "rev-vdW-DF2": [12.4, "at once", "at once"], "optB88-vdW": [8.4, 10.2, 11.4], "HSE06-D3(BJ)": [9.8, 11.3, 12.3], "ωB97M-V": [10.1, 11.5, 12.5], "spread": [4.0, null, null]}}}, "fastest_reaction_by_r²SCAN+rVV10_at_250_C": {"equation": "O–H* + Ru(tmm)(CO)₃ → O–Ru(CO)₃(tmm·H)*", "doubts": ["Some of these results are doubtful; see the notes after them."], "sort": "addition of the face's O–H to its tmm ligand and its Ru", "lengths_at_its_top_Å": {"O–H, parting": 0.99, "H–C, forming": 1.91, "Ru–O, forming": 2.76}, "bader_charge_of_the_gas's_atoms_at_its_end_e": 0.7, "barrier_eV": {"r²SCAN+rVV10": 0.92, "rev-vdW-DF2": 0.83, "optB88-vdW": 0.84, "HSE06-D3(BJ)": 0.97, "ωB97M-V": 1.13, "spread": "0.30 eV (33%)"}, "top_eV": {"r²SCAN+rVV10": 0.21, "rev-vdW-DF2": 0.28, "optB88-vdW": -0.05, "HSE06-D3(BJ)": 0.2, "ωB97M-V": 0.39, "spread": "0.44 eV (210%)"}, "reaction_energy_eV": {"r²SCAN+rVV10": -1.03, "rev-vdW-DF2": -0.9, "optB88-vdW": -1.23, "HSE06-D3(BJ)": -1.05, "ωB97M-V": -1.12, "spread": "0.33 eV (32%)"}, "vibrations": "calculated", "log10_prefactor_per_second_at_250_C": 12.7, "notes_on_the_results": {"doubts": ["By r²SCAN+rVV10 at 250 °C its product mostly falls back, so its rate rests on the assumed further step, and would be higher if that is quicker.", "One of its bonds parts where no saddle was located, so its saddle is that of another stage.", "Its saddle is very loose, or another motion's.", "A path with a saddle 0.62 eV lower was passed over, for its poorer product or its other stages.", "Its reaction energy is that of a lower form of the product, to which no way was calculated."]}}, "log10_rate_of_the_fastest_reaction_per_site_per_second": {"r²SCAN+rVV10": [-4.0, -4.9, -6.3], "rev-vdW-DF2": [-4.9, -6.1, -7.3], "optB88-vdW": [-1.0, -2.9, -4.7], "HSE06-D3(BJ)": [-3.8, -4.6, -6.1], "ωB97M-V": [-6.1, -5.1, -5.6], "spread": [5.1, 3.2, 2.6]}, "other_reactions": [{"equation": "Ru(tmm)(CO)₃ → Ru(tmm)(CO)₂* + CO", "r²SCAN+rVV10": {"top_eV": 1.14, "reaction_energy_with_the_by_product_in_the_gas_eV": 0.91}, "notes_on_the_results": {"doubts": ["A path with a saddle 0.17 eV lower was passed over, for its poorer product or its other stages."]}}]}}, "inhibitor_on_the_clean_surfaces": {"Ru(0001)": {"cell": "1.01 nm², 64 atoms before the gas, 3×3 k-points and 510 eV", "whole_molecule": {"held_by": "3 bonds between its C and the face's Ru and 1 bond between its N and the face's Ru", "shortest_distances_Å": {"its C to the face's Ru": 2.15, "its N to the face's Ru": 2.21}, "its_most_stretched_bond": "C–C, by 4%", "bader_charge_of_the_bound_molecule_e": -0.29, "binding_energy_eV": {"r²SCAN+rVV10": -3.48, "rev-vdW-DF2": -3.03, "optB88-vdW": -2.75, "spread": "0.73 eV (21%)"}, "vibrations": "calculated", "desorption": {"log10_prefactor_per_second_at_250_C": 19.0, "log10_rate_constant_per_second": {"r²SCAN+rVV10": [-22.2, -14.3, -8.9], "rev-vdW-DF2": [-16.8, -10.0, -5.3], "optB88-vdW": [-13.5, -7.2, -3.0], "spread": [8.7, 7.1, 5.9]}}}, "fastest_reaction_by_r²SCAN+rVV10_at_250_C": {"equation": "aniline → NHPh* + H*, by N–H scission", "doubts": ["Some of these results are doubtful; see the notes after them."], "sort": "scission of its N–H bond", "lengths_at_its_top_Å": {"N–H, parting": 1.45}, "bader_charge_of_the_gas's_atoms_at_its_end_e": -1.01, "barrier_eV": {"r²SCAN+rVV10": 0.95, "rev-vdW-DF2": 0.91, "optB88-vdW": 0.94, "spread": "0.04 eV (4%)"}, "top_eV": {"r²SCAN+rVV10": -2.53, "rev-vdW-DF2": -2.12, "optB88-vdW": -1.8, "spread": "0.73 eV (29%)"}, "vibrations": "calculated and estimated", "log10_prefactor_per_second_at_250_C": 13.3, "notes_on_the_results": {"doubts": ["By r²SCAN+rVV10 at 250 °C its H could return within a second, so its rate holds only if that H is carried off.", "Its reaction energy is that of a lower form of the product, to which no way was calculated."]}}, "other_reactions": [{"equation": "aniline → C₆H₆N* + H*, by C–H scission", "r²SCAN+rVV10": {"top_eV": -2.55}}]}, "dried SiO₂": {"cell": "1.45 nm², 95 atoms before the gas, 1×1 k-points and 540 eV", "whole_molecule": {"held_by": "1 bond between its N and the face's Si and 1 hydrogen bond between its H and the face's O", "shortest_distances_Å": {"its N to the face's Si": 1.92, "its H to the face's O": 2.27}, "its_most_stretched_bond": "N–C, by 5%", "bader_charge_of_the_bound_molecule_e": 0.08, "binding_energy_eV": {"rev-vdW-DF2": -1.64, "optB88-vdW": -1.87, "HSE06-D3(BJ)": -1.85, "ωB97M-V": -1.86}, "vibrations": "calculated", "desorption": {"log10_prefactor_per_second_at_250_C": 18.4, "log10_rate_constant_per_second": {"rev-vdW-DF2": [0.6, 4.0, 6.3], "optB88-vdW": [-2.1, 1.9, 4.5], "HSE06-D3(BJ)": [-1.9, 2.0, 4.6], "ωB97M-V": [-2.0, 1.9, 4.5]}}}, "fastest_reaction_by_r²SCAN+rVV10_at_250_C": {"equation": "aniline → NHPh* + H*, by N–H scission, opening one of the face's Si–O bonds", "doubts": ["Some of these results are doubtful; see the notes after them."], "sort": "scission of its N–H bond", "lengths_at_its_top_Å": {"N–H, parting": 1.1, "O–Si, parting": 2.35, "H–O, forming": 1.49, "N–Si, forming": 1.84}, "bader_charge_of_the_gas's_atoms_at_its_end_e": -0.11, "barrier_eV": {"r²SCAN+rVV10": 0.67, "rev-vdW-DF2": 0.6, "optB88-vdW": 0.65, "HSE06-D3(BJ)": 0.68, "ωB97M-V": 0.75, "spread": "0.15 eV (22%)"}, "top_eV": {"r²SCAN+rVV10": -1.11, "rev-vdW-DF2": -1.04, "optB88-vdW": -1.22, "HSE06-D3(BJ)": -1.17, "ωB97M-V": -1.11, "spread": "0.18 eV (16%)"}, "vibrations": "calculated", "log10_prefactor_per_second_at_250_C": 13.1, "notes_on_the_results": {"doubts": ["By r²SCAN+rVV10 at 250 °C its product mostly falls back, so its rate rests on the assumed further step, and would be higher if that is quicker."]}}}}, "inhibitor_layers": {"Ru(0001)": {"form": "a layer of C₆H₆N from aniline, held by N–Ru and C–Ru bonds (aniline → C₆H₆N* + ½ H₂)", "molecules_in_the_cell": 3, "molecules_per_nm2": 1.9, "height_Å": 2.6, "bonds_to_the_face": {"N–Ru": {"for_each_molecule": 1.0, "mean_Å": 2.14}, "C–Ru": {"for_each_molecule": 4.7, "mean_Å": 2.28}}, "share_of_the_face_hidden_from_above": 0.74, "widest_opening_from_above_Å": 3.6, "widest_opening_with_one_missing_Å": 6.8, "energy_of_adding_the_first_eV": {"r²SCAN+rVV10": -2.85, "rev-vdW-DF2": -2.47, "optB88-vdW": -2.26, "spread": "0.59 eV (21%)"}, "loss_by_H₂": {"equation": "C₆H₆N* + H₂ → aniline + H*", "doubts": ["Some of these results are doubtful; see the notes after them."], "top_eV": {"rev-vdW-DF2": -0.07, "optB88-vdW": 0.04}, "note": "In r²SCAN+rVV10 its top is crossed far faster than this, and the rate is set by the escape of what leaves.", "reaction_energy_with_the_by_product_adsorbed_eV": {"rev-vdW-DF2": -0.86, "optB88-vdW": -0.77}, "reaction_energy_with_the_by_product_in_the_gas_eV": {"r²SCAN+rVV10": 1.84, "rev-vdW-DF2": 1.58, "optB88-vdW": 1.45, "spread": "0.39 eV (21%)"}, "vibrations": "calculated", "log10_rate_per_molecule_per_second": {"r²SCAN+rVV10": [-14.5, -9.3, -6.3], "rev-vdW-DF2": [-10.7, -6.8, -4.2], "optB88-vdW": [-9.2, -5.6, -3.2], "spread": [5.3, 3.7, 3.1]}, "notes_on_the_results": {"doubts": ["The layer is crowded, in that its weakest molecule gains 0.5 eV less than a lone one in r²SCAN+rVV10. Any one molecule's loss can relieve that, so a fast loss may only thin the layer."]}}}, "dried SiO₂": {"form": "a layer of C₆H₆N and H from aniline, held by N–Si bonds, in which each molecule has opened one of the face's own bonds (aniline → C₆H₆N* + H*)", "doubts": ["Some of these results are doubtful; see the notes after them."], "molecules_in_the_cell": 2, "molecules_per_nm2": 1.4, "height_Å": 2.9, "bonds_to_the_face": {"N–Si": {"for_each_molecule": 1.0, "mean_Å": 1.72}}, "hydrogen_bonds": {"the face's O–H to its N": {"for_each_molecule": 0.5, "mean_Å": 1.77}}, "share_of_the_face_hidden_from_above": 0.47, "widest_opening_from_above_Å": 5.3, "widest_opening_with_one_missing_Å": 9.9, "face's_protons_left_in_the_cell": {"O–H": 4}, "energy_of_adding_the_first_eV": {"r²SCAN+rVV10": -2.66, "rev-vdW-DF2": -2.34, "optB88-vdW": -2.59, "HSE06-D3(BJ)": -2.81, "ωB97M-V": -2.67, "spread": "0.47 eV (18%)"}, "loss_by_H₂": {"equation": "C₆H₆N* + H₂ → aniline + H*", "doubts": ["Some of these results are doubtful; see the notes after them."], "top_eV": {"r²SCAN+rVV10": 2.28, "rev-vdW-DF2": 2.25, "optB88-vdW": 2.3, "HSE06-D3(BJ)": 2.23, "ωB97M-V": 2.38, "spread": "0.15 eV (7%)"}, "reaction_energy_with_the_by_product_in_the_gas_eV": {"r²SCAN+rVV10": 1.2, "rev-vdW-DF2": 1.06, "optB88-vdW": 1.27, "HSE06-D3(BJ)": 1.15, "ωB97M-V": 1.19, "spread": "0.21 eV (17%)"}, "the_same_with_the_product_settled_to_a_lower_form_which_the_rates_do_not_use_eV": {"r²SCAN+rVV10": 0.96, "rev-vdW-DF2": 0.87, "optB88-vdW": 1.07, "HSE06-D3(BJ)": 0.94, "ωB97M-V": 0.94, "spread": "0.20 eV (21%)"}, "vibrations": "calculated", "log10_rate_per_molecule_per_second": {"r²SCAN+rVV10": [-23.8, -18.5, -15.0], "rev-vdW-DF2": [-23.4, -18.2, -14.7], "optB88-vdW": [-24.1, -18.7, -15.1], "HSE06-D3(BJ)": [-23.2, -18.0, -14.5], "ωB97M-V": [-25.1, -19.6, -15.8], "spread": [1.9, 1.6, 1.3]}, "notes_on_the_results": {"doubts": ["Another proposed path, which might be lower, came to nothing in DFT.", "A stretch of its way has no located saddle, and a higher one may lie there."]}}, "notes_on_the_results": {"doubts": ["The layer that we call full hides 47% of the face, not counting the face's own groups, and has an opening 5.3 Å wide. One more molecule can be added, and only our criterion on its energy stops the layer there.", "Its first molecule's energy is -2.66 eV in r²SCAN+rVV10, where the separate calculation of its reactions on the clean face gave -1.99, at another site or in another pose or cell.", "The layer with a hole lies 1.3 eV above the best packing of as many molecules, and one of its face's atoms is 2.4 Å from its place on the clean face. So the hole may be more reactive than a site that was never filled."]}}}, "precursor_on_a_full_layer": {"Ru(0001)": {"cell": "1.57 nm², with 139 atoms in the slab and its layer, 2×2 k-points and a cutoff of 540 eV", "not_searched": ["No further reaction was searched, since in the learned potential the precursor reacts freely with the face itself."], "whole_molecule": {"held_by": "bonding of its C to the face's Ru, bonding of its Ru to the face's Ru, bonding of its O to the face's Ru and hydrogen bonding of its O to an inhibitor's H", "shortest_distances_Å": {"its C to the face's Ru": 1.94}, "height_of_its_Ru_above_the_undisturbed_layer's_highest_heavy_atom_Å": 0.1, "bader_charge_of_the_bound_molecule_e": -1.5, "binding_energy_eV": {"r²SCAN+rVV10": -3.82, "rev-vdW-DF2": -3.33, "optB88-vdW": -3.19, "spread": "0.63 eV (16%)"}, "vibrations": "estimated", "desorption": {"log10_prefactor_per_second_at_250_C": 20.4, "log10_rate_constant_per_second": {"r²SCAN+rVV10": [-24.7, -16.1, -10.2], "rev-vdW-DF2": [-18.9, -11.3, -6.3], "optB88-vdW": [-17.1, -9.9, -5.1], "spread": [7.6, 6.2, 5.1]}}}, "fastest_reaction_by_r²SCAN+rVV10_at_250_C": {"equation": "Ru(tmm)(CO)₃ → Ru(tmm)(CO)₂* + CO*", "doubts": ["Some of these results are doubtful; see the notes after them."], "sort": "scission of its Ru–CO bond", "lengths_at_its_top_Å": {"Ru–C, parting": 2.75}, "barrier_eV": {"r²SCAN+rVV10": 0.11, "rev-vdW-DF2": 0.12, "optB88-vdW": 0.13, "spread": "0.02 eV (18%)"}, "top_eV": {"r²SCAN+rVV10": -3.72, "rev-vdW-DF2": -3.21, "optB88-vdW": -3.06, "spread": "0.66 eV (18%)"}, "vibrations": "estimated", "log10_prefactor_per_second_at_250_C": 12.9, "notes_on_the_results": {"doubts": ["By r²SCAN+rVV10 at 250 °C its product mostly falls back, so its rate rests on the assumed further step, and would be higher if that is quicker."]}}, "log10_rate_of_the_fastest_reaction_per_site_per_second": {"r²SCAN+rVV10": [2.9, 2.4, 2.0], "rev-vdW-DF2": [2.9, 2.4, 2.1], "optB88-vdW": [2.3, 1.9, 1.6], "spread": [0.6, 0.5, 0.5]}}, "dried SiO₂": {"note": "These take the layer as given, though r²SCAN+rVV10 doesn't show it to stay at 350 °C.", "cell": "1.45 nm², with 123 atoms in the slab and its layer, 1×1 k-points and a cutoff of 540 eV", "whole_molecule": {"held_by": "hydrogen bonding of its O to an inhibitor's H", "shortest_distances_Å": {"its O to an inhibitor's H": 2.19}, "height_of_its_Ru_above_the_undisturbed_layer's_highest_heavy_atom_Å": 1.1, "bader_charge_of_the_bound_molecule_e": 0.0, "binding_energy_eV": {"r²SCAN+rVV10": -0.67, "rev-vdW-DF2": -0.61, "optB88-vdW": -0.86, "HSE06-D3(BJ)": -0.74, "ωB97M-V": -0.71, "spread": "0.25 eV (37%)"}, "vibrations": "estimated", "desorption": {"log10_prefactor_per_second_at_250_C": 17.6, "log10_rate_constant_per_second": {"r²SCAN+rVV10": [10.8, 12.2, 13.0], "rev-vdW-DF2": [11.6, 12.7, "at once"], "optB88-vdW": [8.6, 10.4, 11.5], "HSE06-D3(BJ)": [10.0, 11.5, 12.5], "ωB97M-V": [10.5, 11.8, 12.7], "spread": [3.0, 2.3, null]}}}, "fastest_reaction_by_r²SCAN+rVV10_at_250_C": {"equation": "O–H* + Ru(tmm)(CO)₃ → O–Ru(CO)₃(tmm·H)*", "doubts": ["Some of these results are doubtful; see the notes after them."], "sort": "addition of the face's O–H to its tmm ligand and its Ru", "lengths_at_its_top_Å": {"O–H, parting": 0.99, "H–C, forming": 1.86, "Ru–O, forming": 2.73}, "barrier_eV": {"r²SCAN+rVV10": 1.17, "rev-vdW-DF2": 1.15, "optB88-vdW": 1.17, "HSE06-D3(BJ)": 1.29, "ωB97M-V": 1.38, "spread": "0.23 eV (20%)"}, "top_eV": {"r²SCAN+rVV10": 0.5, "rev-vdW-DF2": 0.54, "optB88-vdW": 0.31, "HSE06-D3(BJ)": 0.55, "ωB97M-V": 0.68, "spread": "0.37 eV (74%)"}, "vibrations": "calculated and estimated", "log10_prefactor_per_second_at_250_C": 12.4, "notes_on_the_results": {"doubts": ["By r²SCAN+rVV10 at 250 °C its product mostly falls back, so its rate rests on the assumed further step, and would be higher if that is quicker.", "Its saddle wasn't followed down to the reactants and the products."]}}, "log10_rate_of_the_fastest_reaction_per_site_per_second": {"r²SCAN+rVV10": [-7.8, -8.8, -9.6], "rev-vdW-DF2": [-9.7, -10.5, -10.5], "optB88-vdW": [-5.8, -7.3, -7.9], "HSE06-D3(BJ)": [-8.6, -9.4, -10.1], "ωB97M-V": [-9.7, -8.2, -8.6], "spread": [3.9, 3.2, 2.6]}, "other_reactions": [{"equation": "Ru(tmm)(CO)₃ → Ru(tmm)(CO)₂* + CO", "doubts": ["Some of these results are doubtful; see the notes after them."], "r²SCAN+rVV10": {"top_eV": 1.14, "reaction_energy_with_the_by_product_in_the_gas_eV": 0.8}, "notes_on_the_results": {"doubts": ["Its saddle wasn't followed down to the reactants and the products."]}}, {"equation": "[C₆H₆N]* + Ru(tmm)(CO)₃ → [C₆H₆N]Ru(tmm)(CO)₂* + CO, where the inhibitor's group is in square brackets", "doubts": ["Some of these results are doubtful; see the notes after them."], "r²SCAN+rVV10": {"top_eV": 1.21, "reaction_energy_with_the_by_product_in_the_gas_eV": 1.03}, "notes_on_the_results": {"doubts": ["Its saddle wasn't followed down to the reactants and the products."]}}]}}, "precursor_on_a_layer_with_one_molecule_missing": {"Ru(0001)": {"cell": "1.57 nm², with 126 atoms in the slab and its layer, 2×2 k-points and a cutoff of 540 eV", "not_searched": ["No further reaction was searched, since in the learned potential the precursor reacts freely with the face itself."], "whole_molecule": {"held_by": "bonding of its C to the face's Ru, bonding of its Ru to the face's Ru and bonding of its O to the face's Ru", "shortest_distances_Å": {"its C to the face's Ru": 1.94}, "height_of_its_Ru_above_the_undisturbed_layer's_highest_heavy_atom_Å": 0.1, "bader_charge_of_the_bound_molecule_e": -1.24, "binding_energy_eV": {"r²SCAN+rVV10": -4.12, "rev-vdW-DF2": -3.48, "optB88-vdW": -3.31, "spread": "0.81 eV (20%)"}, "vibrations": "estimated", "desorption": {"log10_prefactor_per_second_at_250_C": 18.9, "log10_rate_constant_per_second": {"r²SCAN+rVV10": [-30.0, -20.6, -14.3], "rev-vdW-DF2": [-22.3, -14.4, -9.1], "optB88-vdW": [-20.3, -12.8, -7.7], "spread": [9.7, 7.8, 6.6]}}}, "fastest_reaction_by_r²SCAN+rVV10_at_250_C": {"equation": "Ru(tmm)(CO)₃ → Ru(tmm)(CO)₂* + CO*", "doubts": ["Some of these results are doubtful; see the notes after them."], "sort": "scission of its Ru–CO bond", "lengths_at_its_top_Å": {"Ru–C, parting": 2.36}, "barrier_eV": {"r²SCAN+rVV10": 0.18, "rev-vdW-DF2": 0.15, "optB88-vdW": 0.12, "spread": "0.06 eV (33%)"}, "top_eV": {"r²SCAN+rVV10": -3.94, "rev-vdW-DF2": -3.33, "optB88-vdW": -3.19, "spread": "0.75 eV (19%)"}, "vibrations": "estimated", "log10_prefactor_per_second_at_250_C": 12.9, "notes_on_the_results": {"doubts": ["By r²SCAN+rVV10 at 250 °C its product mostly falls back, so its rate rests on the assumed further step, and would be higher if that is quicker, as when its parts move apart on the metal or one of them desorbs."]}}, "log10_rate_of_the_fastest_reaction_per_site_per_second": {"r²SCAN+rVV10": [0.5, 0.4, 0.4], "rev-vdW-DF2": [1.3, 1.1, 1.0], "optB88-vdW": [1.1, 0.9, 0.8], "spread": [0.8, 0.7, 0.6]}}, "dried SiO₂": {"note": "These take the layer as given, though r²SCAN+rVV10 doesn't show it to stay at 350 °C.", "cell": "1.45 nm², with 109 atoms in the slab and its layer, 1×1 k-points and a cutoff of 540 eV", "whole_molecule": {"held_by": "hydrogen bonding of its O to the face's H", "shortest_distances_Å": {"its O to the face's H": 2.18}, "height_of_its_Ru_above_the_undisturbed_layer's_highest_heavy_atom_Å": 0.9, "bader_charge_of_the_bound_molecule_e": 0.01, "binding_energy_eV": {"r²SCAN+rVV10": -0.67, "rev-vdW-DF2": -0.57, "optB88-vdW": -0.84, "HSE06-D3(BJ)": -0.73, "ωB97M-V": -0.71, "spread": "0.27 eV (40%)"}, "vibrations": "estimated", "desorption": {"log10_prefactor_per_second_at_250_C": 17.6, "log10_rate_constant_per_second": {"r²SCAN+rVV10": [10.9, 12.2, 13.1], "rev-vdW-DF2": [12.1, "at once", "at once"], "optB88-vdW": [8.9, 10.6, 11.7], "HSE06-D3(BJ)": [10.2, 11.6, 12.5], "ωB97M-V": [10.4, 11.8, 12.7], "spread": [3.2, null, null]}}}, "fastest_reaction_by_r²SCAN+rVV10_at_250_C": {"equation": "O–H* + Ru(tmm)(CO)₃ → O–Ru(CO)₃(tmm·H)*", "sort": "addition of the face's O–H to its tmm ligand and its Ru", "lengths_at_its_top_Å": {"O–H, parting": 0.99, "H–C, forming": 1.9, "Ru–O, forming": 2.71}, "barrier_eV": {"r²SCAN+rVV10": 1.07, "rev-vdW-DF2": 1.03, "optB88-vdW": 1.05, "HSE06-D3(BJ)": 1.15, "ωB97M-V": 1.3, "spread": "0.27 eV (25%)"}, "top_eV": {"r²SCAN+rVV10": 0.4, "rev-vdW-DF2": 0.47, "optB88-vdW": 0.21, "HSE06-D3(BJ)": 0.42, "ωB97M-V": 0.58, "spread": "0.37 eV (92%)"}, "vibrations": "calculated and estimated", "log10_prefactor_per_second_at_250_C": 12.5}, "log10_rate_of_the_fastest_reaction_per_site_per_second": {"r²SCAN+rVV10": [-6.3, -5.7, -6.7], "rev-vdW-DF2": [-7.0, -7.0, -8.0], "optB88-vdW": [-4.0, -4.0, -5.4], "HSE06-D3(BJ)": [-6.5, -6.0, -7.1], "ωB97M-V": [-8.4, -7.0, -6.4], "spread": [4.4, 3.0, 2.6]}, "other_reactions": [{"equation": "Ru(tmm)(CO)₃ → Ru(tmm)(CO)₂* + CO", "doubts": ["Some of these results are doubtful; see the notes after them."], "r²SCAN+rVV10": {"top_eV": 1.14, "reaction_energy_with_the_by_product_in_the_gas_eV": 0.63}, "notes_on_the_results": {"doubts": ["Its saddle wasn't followed down to the reactants and the products."]}}, {"equation": "[C₆H₆N]* + Ru(tmm)(CO)₃ → [C₆H₆N]Ru(tmm)(CO)₂* + CO, where the inhibitor's group is in square brackets", "doubts": ["Some of these results are doubtful; see the notes after them."], "r²SCAN+rVV10": {"top_eV": 1.43, "reaction_energy_with_the_by_product_in_the_gas_eV": 1.49}, "notes_on_the_results": {"doubts": ["Its saddle wasn't followed down to the reactants and the products.", "Other bonds changed too, or an inhibitor was pushed up, and the energies include that."]}}]}}, "comparison": {"about": "These are calculated steps on ideal slabs, and no forecast of whether or where a film grows, even where the methods agree. A rule that we built on such steps called 22 of 50 published cases of selective deposition rightly (44%), where always saying “no selectivity” gets 25. What follows comes from the same states as the rates above. The precursor's uptake is how often an empty site gains it for at least a second. Where the bound molecule stays that long, every collision is assumed to count, less any that a calculated saddle before that state turns back. Otherwise it's the collisions times the chance of its likeliest reaction that leaves its central atom there. It has a range where a product can fall back or carry that atom off, or where the whole molecule, if it ignored its neighbours, would fill most sites but leaves within a second, as the further step that uses that state up takes a second or no time. Where r²SCAN+rVV10 has a by-product leave within that second, its calculated exit is the further step, and gives no range. By our own criterion the inhibitor stays where a lone molecule takes the layer's form within 100 s at 100 Pa, and then can't return to the gas within a second. A form that loses an H to a metal, or an acidic one to a bare metallic nitride's N or a metal's adsorbed O (whose hop to the metal is assumed), stays instead unless it's over 0.2 eV uphill in free energy, with that H adsorbed or gone as H₂ at 0.1 Pa, and always where we lack the H's energy. The layer is then taken to be complete, unless heat removes one of its molecules, or takes one over the top of a scission on a metal (other than a β hydrogen's), within a second, which may only thin it, and the precursor then has no rate. Nor has it where a form that wouldn't last crosses such a top, or loses one of two fragments other than H, sooner than it returns to the gas. Otherwise, where no form stays the surface is taken to be clean, though a few molecules may still break there, and where only another form does, whose layer wasn't calculated, the precursor has no rate. A layer is full by our own cut-off on what a further molecule gains, and a missing molecule's site is as it was before the inhibitor came. Further bonds, cross-links and reactions of a molecule's leftover ligands are left out, and only a few sorts of loss were searched. A form that has given off a by-product is assumed not to return, though on a hydroxylated oxide it might, by taking a neighbouring OH's proton.", "the_inhibitor's_fate": {"Ru(0001)": {"note": "These leave out its decomposition, which has no calculated rate.", "r²SCAN+rVV10": ["stays unless it decomposes", "stays unless it decomposes", "stays unless it decomposes"], "rev-vdW-DF2": ["stays unless it decomposes", "stays unless it decomposes", "stays unless it decomposes"], "optB88-vdW": ["stays unless it decomposes", "stays unless it decomposes", "stays unless it decomposes"]}, "dried SiO₂": {"note": "These leave out its decomposition, which has no calculated rate.", "r²SCAN+rVV10": ["stays", "stays", "has no known fate (its layer's energies and a lone molecule's disagree)"], "rev-vdW-DF2": ["stays", "has no known fate (its layer's energies and a lone molecule's disagree)", "has no known fate (its layer's energies and a lone molecule's disagree)"], "optB88-vdW": ["stays", "stays", "has no known fate (its layer's energies and a lone molecule's disagree)"], "HSE06-D3(BJ)": ["stays", "stays", "has no known fate (its layer's energies and a lone molecule's disagree)"], "ωB97M-V": ["stays", "stays", "has no known fate (its layer's energies and a lone molecule's disagree)"]}}, "log10_of_the_precursor's_uptake_on_Ru(0001)_over_that_on_dried SiO₂": {"without the inhibitor": {"r²SCAN+rVV10": [8.3, "7.6 to 9.1", "7.2 to 10.4"], "rev-vdW-DF2": [9.1, "8.2 to 10.2", "7.7 to 11.4"], "optB88-vdW": [5.2, "5.1 to 7.1", "5.0 to 8.8"], "spread": [3.9, 3.1, 2.7]}}, "at_250_C": {"the inhibitor": "By r²SCAN+rVV10, on Ru(0001) the inhibitor stays unless it decomposes, and on dried SiO₂ it stays. On Ru(0001) one more molecule would still lower the free energy, by about 0.2 eV, so a real layer may be denser, and may block better. On Ru(0001) no rate is given for the layer's loss by heat. On dried SiO₂ the layer that we call full hides only 47% of the face, not counting any groups of the face's own. On dried SiO₂ no rate is given for the layer's loss by heat. By rev-vdW-DF2, on dried SiO₂ it has no known fate (its layer's energies and a lone molecule's disagree). The film's own surface is like Ru(0001), so in this model further doses of the inhibitor would fare on the film as they do there.", "without the inhibitor": "By r²SCAN+rVV10, on Ru(0001) the precursor binds by 4.2 eV and stays, and is assumed to be taken up at every collision, which is an upper limit, as any barrier on its way in is left out. On Ru(0001) its bound state already has a bond far longer than in the gas, and so is partly reacted. On dried SiO₂ the precursor is taken up by reacting (O–H* + Ru(tmm)(CO)₃ → O–Ru(CO)₃(tmm·H)*), at about 10^-5 s⁻¹, or at about 10^-3 s⁻¹ if that product, which can fall back, is used up at once. On dried SiO₂ part of that reaction's way has no calculated top, so the rate may be too high. On dried SiO₂ that reaction may have an easier way than the one that is given, so the rate may be too low. Its calculated uptake is at least tenfold faster on Ru(0001) by all 3 methods."}}, "run_times": {"about": "Measured hours of all the calculations that this pair draws on, most of which other records share. A card is a GPU.", "programs": ["dft", "dft", "PET-MAD-S 1.6.0", "dft-python", "simple-dftd3 1.7"], "r²SCAN+rVV10": {"core_hours": 1240.1}, "rev-vdW-DF2": {"core_hours": 153.6}, "optB88-vdW": {"core_hours": 161.41}, "HSE06-D3(BJ)": {"core_hours": 83.41}, "ωB97M-V": {"core_hours": 191.12, "card_hours": 0.01}, "searches, and other runs": {"core_hours": 597.19, "card_hours": 0.29}}}